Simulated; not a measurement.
{"formula": "Ag3BrCl4", "space_group": "Cc", "property": "magnetic ground state among collinear orders", "method": {"name": "r²SCAN+rVV10", "program": "dft", "known_error": "On insulators without a U in our tests, it told rightly whether a magnet has a net moment or is an antiferromagnet in 124 of 135, missed measured ordered moments by 0.4 μB on average, and gave an order to 9 of 22 that really have none. Its competing phases and elements may have used any of our builds. Put on one zero, their energies agreed within 0.13 meV per atom in nine of ten, but about one magnetic run in fifty ended in another state."}, "notes": ["The moments are spins alone, and a site's is that within a sphere whose radius is about 0.4 of its atom's shortest bond.", "A label such as Ag1 counts that element's sites, in the structure's order."], "caution": "Some of these results are doubtful; see the notes after them.", "structure": {"cell": {"a": 12.562, "b": 6.516, "c": 10.336, "beta": 112.89}, "sites": [["Ag", "4a", 0, -0.0003, 0], ["Ag", "4a", 0.1024, 0.4852, 0.6948], ["Ag", "4a", 0.3863, -0.0007, 0.2953], ["Br", "4a", 0.2993, 0.3417, 0.3477], ["Cl", "4a", 0.0825, 0.3145, 0.9426], ["Cl", "4a", 0.1917, 0.151, 0.649], ["Cl", "4a", 0.4056, 0.1934, 0.0486], ["Cl", "4a", 0.4975, 0.289, 0.7476]], "relaxed_in": "r²SCAN+rVV10", "starting_structure": "a calculated one from the Alexandria database"}, "values": {"magnetic_order": "antiferromagnetic", "kind_of_order_is_decided_in_this_method": true, "net_moment_μB_per_formula_unit": 0.0, "site_moments_μB": {"Ag1": [0.2, -0.2], "Ag2": [0.18, -0.18], "Ag3": [0.19, -0.19], "Br": [0.21, -0.21], "Cl1": [0.13, -0.13], "Cl2": [0.05, -0.05], "Cl4": [0.12, -0.12]}, "list_of_orders": [{"order": "the ground state's order (spins opposed in none of the Ag2–Ag3 pairs at 3.24 Å, all of the Ag1–Ag2 pairs at 3.69 Å, none of the Ag1–Ag3 pairs at 3.85 Å, all at 4.59 Å, all at 5.01 Å and all at 5.05 Å)", "energy_meV_per_magnetic_atom": -5.4}, {"order": "spins opposed in all of the Ag2–Ag3 pairs at 3.24 Å, all of the Ag1–Ag2 pairs at 3.69 Å, none of the Ag1–Ag3 pairs at 3.85 Å, all at 4.59 Å, none at 5.01 Å and none at 5.05 Å", "energy_meV_per_magnetic_atom": -4.3}, {"order": "spins opposed in none of the Ag2–Ag3 pairs at 3.24 Å, none of the Ag1–Ag2 pairs at 3.69 Å, half of the Ag1–Ag3 pairs at 3.85 Å, half at 4.59 Å, none at 5.01 Å and all at 5.05 Å (0.2 μB on only 2/3 of the Ag)", "energy_meV_per_magnetic_atom": -3.1}, {"order": "parallel spins", "energy_meV_per_magnetic_atom": 0}]}, "ground_state": {"method": "r²SCAN+rVV10", "program": "dft", "energy_above_hull_meV_per_atom": 31}, "notes_on_the_results": {"notes": ["By their coarse meshes of k-points, the list's energies can be several meV off.", "Spins are parallel out to 3.26 Å, and opposed in all of the Ag1–Ag2 pairs at 3.70 Å and in none of the Ag1–Ag3 pairs at 3.84 Å. The spins form (001) layers 1.0 to 1.9 Å apart, three up and three down.", "This is the lowest state found from 36 collinear starts. The list's distances and energies, per Ag, are from rougher runs with fewer k-points, on the structure relaxed from parallel spins. With the two compared states relaxed and with the full k-points, this state lies 7.2 meV per Ag below parallel spins. The list leaves out further states, from −2.7 up.", "In r²SCAN+rVV10, a gap as narrow as this crystal's is often half the real one, or less."]}}